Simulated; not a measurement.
{"formula": "Tl4CdI6", "space_group": "P4/mnc", "property": "the band gap in LAK, TASK, mTASK or HLE17, semilocal stand-ins for a hybrid", "method": {"name": "a meta-GGA made for gaps, starting from the crystal as relaxed in r²SCAN+rVV10", "program": "VASP 6.6.1", "settings": {"functional": "TASK"}, "run_in": "TASK", "in_general": "Each meta-GGA is self-consistent on the ground state's structure and magnetic order, without spin–orbit coupling. Against measured gaps, our mean signed errors for s–p semiconductors and for insulators over 4.5 eV were: TASK +0.1 and −0.5 eV, mTASK +0.4 and +0.5, LAK −0.2 and −2.4, HLE17 −0.3 and −1.7, and r²SCAN −0.6 and −2.5. All were low for oxides with empty d shells, and TASK averaged −0.7 in oxides and fluorides. VASP gives the levels, and our own scripts find the band edges. Any check in GPAW calls Libxc through a wrapper of our own for LAK and HLE17, and makes some of its PAW files afresh.", "caveats": ["With Tl, Pb or Bi, TASK's gaps lay 0.9 eV over the measured ones on average in our 15 tests, partly for want of spin–orbit coupling."]}, "notes": ["With Tl, Pb or Bi, TASK's gaps lay 0.9 eV over the measured ones on average in our 15 tests, partly for want of spin–orbit coupling."], "structure": {"cell": {"a": 9.102, "c": 9.706}, "sites": [["Tl", "8g", 0.1457, 0.6457, 0.25], ["Cd", "2a", 0, 0, 0], ["I", "4e", 0, 0, 0.2933], ["I", "8h", 0.1417, 0.3122, 0]], "relaxed_in": "r²SCAN+rVV10", "starting_structure": "a measured one from the Crystallography Open Database"}, "values": {"band_gap_in_TASK_in_eV": 3.38, "excess_of_the_least_direct_gap_over_the_band_gap_in_TASK_in_eV": 0}, "notes_on_the_results": {"notes": ["Band gap in TASK, by VASP, on the structure that r²SCAN+rVV10 gave: 3.38 eV, direct, at Γ.", "Band gap in r²SCAN+rVV10 itself, by our DFT code in the ground state: 2.32 eV, direct, at Γ."]}, "run_times": {"this_calculation": ["VASP, TASK ground state and band-edge search (22 atoms, 3×3×3 k-mesh): 24 min on 16 vCPUs (Intel Xeon)."]}}